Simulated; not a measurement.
{"formula": "Na2MnInS4", "space_group": "P2/m", "property": "relaxed structure and formation energy", "method": {"name": "r²SCAN", "program": "dft", "known_error": "On magnetic metals in our tests, it missed measured formation enthalpies by 0.08 eV per atom and volumes by 2% on average. Its competing phases and elements may have used any of our builds. Put on one zero, their energies agreed within 0.13 meV per atom in nine of ten, but about one magnetic run in fifty ended in another state."}, "notes": ["A learned potential took the relaxation's first steps, and DFT finished it. No distortion of lower symmetry was looked for, except any that an order of spins or orbitals brings, so the crystal may be unstable against one.", "The hull is built from a list of measured and predicted phases of these elements, in the same method. Most of those were relaxed by a learned potential and then loosely by DFT, which in a few left the potential's cell as it was.", "In our tests the cohesive energies of 22 transition metals missed by 0.4 eV per atom on average, and a compound carries its elements' errors in proportion.", "The states at the Fermi level are averaged over about 0.1 eV.", "A label such as Na1 counts that element's sites, in the structure's order.", "Our list of phases has no other structure of this formula, so none was compared.", "Without a U, r²SCAN can turn an insulating sulfide or selenide with moments into a metal, as r²SCAN did GaV₄S₈ in our tests, though most such metals had no gap in HSE06 either.", "r²SCAN can give a metal moments that are too large, or that the real one lacks, and can choose the wrong order."], "structure": {"cell": {"a": 6.406, "b": 3.754, "c": 6.915, "beta": 107.6}, "sites": [["Na", "1a", 0, 0, 0], ["Na", "1e", 0.5, 0.5, 0], ["Mn", "1f", 0, 0.5, 0.5], ["In", "1g", 0.5, 0, 0.5], ["S", "2m", 0.2293, 0, 0.7125], ["S", "2n", 0.2442, 0.5, 0.2872]], "relaxed_in": "r²SCAN", "before_relaxation": {"source": "a calculated one from the Alexandria database", "space_group": "P2/m", "cell": {"a": 6.436, "b": 3.771, "c": 6.97, "beta": 107.74}, "sites": [["Na", "1a", 0, 0, 0], ["Na", "1e", 0.5, 0.5, 0], ["Mn", "1f", 0, 0.5, 0.5], ["In", "1g", 0.5, 0, 0.5], ["S", "2m", 0.2261, 0, 0.7099], ["S", "2n", 0.2414, 0.5, 0.2889]]}}, "values": {"formation_energy_eV_per_atom": -1.09, "energy_above_hull_meV_per_atom": 37, "cohesive_energy_eV_per_atom": 3.54, "band_gap_eV": 0.0, "states_at_fermi_level_per_eV_per_atom": 0.21, "unenhanced_sommerfeld_coefficient_mJ_per_K2_per_mol_of_atoms": 0.49, "density_g_per_cm3": 3.6, "volume_Å3_per_atom": 19.81, "magnetic_order": "ferromagnetic", "kind_of_order_is_decided_in_this_method": true, "net_moment_μB_per_formula_unit": 4.0, "dimensions_of_bonding": 3, "is_polar": false, "nearest_neighbours_Å": {"Mn–S": 2.45, "In–S": 2.59, "Na–S": 2.81}, "neighbours": {"Na1": "6 S (2 at 2.81 and 4 at 2.83 Å) [NaS₆ octahedron, angles 78 to 102°]", "Na2": "6 S (4 at 2.90 and 2 at 2.93 Å) [NaS₆ octahedron, angles 81 to 99°]", "Mn": "6 S (2 at 2.45 and 4 at 2.56 Å) [MnS₆ octahedron, angles 86 to 94°]", "In": "6 S (2 at 2.59 and 4 at 2.63 Å) [InS₆ octahedron, angles 85 to 95°]", "S1": "2 Mn at 2.56 Å, 1 In at 2.59 Å and 3 Na (1 at 2.81 and 2 at 2.90 Å)", "S2": "1 Mn at 2.45 Å, 2 In at 2.63 Å and 3 Na (2 at 2.83 and 1 at 2.93 Å)"}, "shortest_distances_of_other_pairs_Å": {"Na–Na": 3.71, "Mn–In": 3.71, "Mn–Mn": 3.75, "In–In": 3.75, "Na–Mn": 3.93, "Na–In": 3.93}, "lowest_mixture_of_other_formulas": [{"formula": "NaInS2", "space_group": "R-3m", "share_of_atoms": 0.5, "formation_energy_eV_per_atom": -1.107, "structure_is_from": "the Materials Project"}, {"formula": "NaMnS2", "space_group": "Pmn2_1", "share_of_atoms": 0.5, "formation_energy_eV_per_atom": -1.146, "structure_is_by_analogy": true}], "energy_above_that_mixture_meV_per_atom": 37}, "notes_on_the_results": {"notes": ["Through its 6 S, Na1 shares edges with 6 Na, 4 Mn and 2 In, and corners with 6 In. Through its 6 S, Na2 shares edges with 6 Na, 2 Mn and 4 In, and corners with 6 Mn. Through its 6 S, Mn shares edges with 6 Na, 2 Mn and 4 In, and corners with 6 Na. Through its 6 S, In shares edges with 6 Na, 4 Mn and 2 In, and corners with 6 Na.", "The formation energy is relative to bcc Na, antiferromagnetic δ-Mn (lower in r²SCAN than its usual form), tetragonal In and orthorhombic S₈.", "It has no gap, as the valence and conduction bands overlap, by at least 0.55 eV."]}, "run_times": {"relaxation_and_ground_state": ["The learned potential PET-OMat, first guess at the structure, which DFT may not use (8 atoms): 11 s on 4 vCPUs (AMD EPYC).", "r²SCAN single point (8 atoms, 54 k-points, spin-polarised): 6 s on 4 vCPUs (AMD EPYC).", "r²SCAN single point, 17 runs (spin-polarised): from 6 s (8 atoms, 294 k-points, light settings) to 27 s (16 atoms, 280 k-points) on 16 vCPUs (Intel Xeon), summing to 3.8 min.", "r²SCAN relaxation, 3 runs (spin-polarised): from 13 s (8 atoms, 560 k-points, 4 steps) to 51 s (16 atoms, 280 k-points, 4 steps) on 16 vCPUs, summing to 82 s.", "r²SCAN single point with band energies, 3 runs (8 atoms, 560 k-points, spin-polarised): from 13 s (bands at 33 k-points) to 43 s (bands at 384 k-points) on 16 vCPUs (Intel Xeon), summing to 73 s.", "Together these used 1.7 vCPU-hours."]}}